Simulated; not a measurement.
{"formula": "Sc6Au2ON", "space_group": "Fm-3m", "property": "relaxed structure and formation energy", "method": {"name": "r²SCAN", "program": "our DFT code", "known_error": "On compounds other than oxides and halides in our tests, it missed measured formation enthalpies by 0.06 eV per atom and volumes by 1.6% on average. Its competing phases and elements may have used any of our builds. Put on one zero, their energies agreed within 0.13 meV per atom in nine of ten, but about one magnetic run in fifty ended in another state."}, "notes": ["A learned potential took the relaxation's first steps, and DFT finished it. No distortion of lower symmetry was looked for, except any that an order of spins or orbitals brings, so the crystal may be unstable against one.", "The values with spin–orbit coupling rest on a further run, with no atom moved. All the others leave it out. In our tests on six compounds, our DFT code and VASP differed by 0.01 eV per atom on average in the coupling's effect on the formation energy.", "The hull is built from a list of measured and predicted phases of these elements, in the same method. Most of those were relaxed by a learned potential and then loosely by DFT, which in a few left the potential's cell as it was.", "In our tests the cohesive energies of 22 transition metals missed by 0.4 eV per atom on average, and a compound carries its elements' errors in proportion.", "The states at the Fermi level are averaged over about 0.1 eV.", "Our list of phases has no other structure of this formula, so none was compared."], "structure": {"cell": {"a": 8.735}, "sites": [["Sc", "24e", 0.2521, 0, 0], ["Au", "8c", 0.25, 0.25, 0.25], ["O", "4a", 0, 0, 0], ["N", "4b", 0.5, 0.5, 0.5]], "relaxed_in": "r²SCAN", "before_relaxation": {"source": "a calculated one from the Alexandria database", "space_group": "Fm-3m", "cell": {"a": 8.791}, "sites": [["Sc", "24e", 0.2523, 0, 0], ["Au", "8c", 0.25, 0.25, 0.25], ["O", "4a", 0, 0, 0], ["N", "4b", 0.5, 0.5, 0.5]]}}, "values": {"formation_energy_eV_per_atom": -1.528, "energy_above_hull_meV_per_atom": 32, "cohesive_energy_eV_per_atom": 5.39, "band_gap_eV": 0.0, "states_at_fermi_level_per_eV_per_atom": 0.91, "unenhanced_sommerfeld_coefficient_mJ_per_K2_per_mol_of_atoms": 2.15, "density_g_per_cm3": 6.91, "volume_Å3_per_atom": 16.66, "magnetic_order": "none", "formation_energy_with_spin_orbit_eV_per_atom": -1.553, "band_gap_with_spin_orbit_eV": 0.0, "states_at_fermi_level_with_spin_orbit_per_eV_per_atom": 0.84, "dimensions_of_bonding": 3, "is_polar": false, "nearest_neighbours_Å": {"Sc–N": 2.17, "Sc–O": 2.2, "Sc–Au": 3.09}, "neighbours": {"Sc": "1 N at 2.17 Å, 1 O at 2.20 Å (N–Sc–O 180°), 8 Sc (4 at 3.06 and 4 at 3.11 Å) and 4 Au at 3.09 Å", "Au": "12 Sc at 3.09 Å [cuboctahedron]", "O": "6 Sc at 2.20 Å [OSc₆ octahedron]", "N": "6 Sc at 2.17 Å [NSc₆ octahedron]"}, "lowest_mixture_of_other_formulas": [{"formula": "Sc3AuN", "space_group": "Imma", "share_of_atoms": 0.5, "formation_energy_eV_per_atom": -1.332, "structure_is_from": "OQMD"}, {"formula": "Sc3AuO", "space_group": "I4/mcm", "share_of_atoms": 0.5, "formation_energy_eV_per_atom": -1.787, "structure_is_from": "OQMD"}], "energy_above_that_mixture_meV_per_atom": 32}, "notes_on_the_results": {"notes": ["The formation energy is relative to hcp Sc (ferromagnetic in r²SCAN, unlike the real metal; the moments lower that metal by about 40 meV per Sc atom), fcc Au, O₂ molecules and N₂ molecules.", "No lower state came from starting with parallel or opposed spins."]}, "run_times": {"relaxation_and_ground_state": ["The learned potential PET-MAD, first guess at the structure, which DFT may not use (10 atoms): 17 s on 4 vCPUs (AMD EPYC).", "Our DFT code, r²SCAN single point, 10 runs (10 atoms): from 9 s (6×6×6 k-mesh, light settings) to 22 s (6×6×6 k-mesh, spin-polarised, light settings) on 4 vCPUs (AMD EPYC), summing to 2.3 min.", "Our DFT code, r²SCAN single point, 6 runs (20 atoms, 108 k-points, spin-polarised, light settings): 8 to 13 s each on 16 vCPUs (AMD EPYC), summing to 70 s.", "Our DFT code, r²SCAN relaxation (10 atoms, 6×6×6 k-mesh, 5 steps): 13 s on 4 vCPUs (AMD EPYC).", "Our DFT code, r²SCAN single point with band energies (10 atoms, 7×7×7 k-mesh, bands at 68 k-points): 14 s on 4 vCPUs (AMD EPYC).", "Our DFT code, r²SCAN single point with density of states (10 atoms, 5×5×5 k-mesh, 10×10×10 k-mesh for the density of states): 12 s on 4 vCPUs (AMD EPYC).", "Our DFT code, r²SCAN+SOC single point with density of states (10 atoms, 5×5×5 k-mesh, 10×10×10 k-mesh for the density of states): 8 s on 16 vCPUs (AMD EPYC).", "Together these used 34 vCPU-minutes."]}}